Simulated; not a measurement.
{"formula": "Ba6Mo3O14", "space_group": "P3", "property": "altermagnetism and spin splitting", "method": {"name": "r²SCAN+U (U = 2.7 eV on Mo)", "program": "dft", "known_error": "Its classing of a given order agreed with a second analysis for all 137 antiferromagnets in our tests, so it is as sure as the calculated order and structure."}, "notes": ["These values belong to the calculated collinear order, which may well not be the real one, and another order would have others.", "The remaining notes are on the crystal's structure and ground state.", "The gap in r²SCAN+U may be too narrow, but a U on Mo or W can also open a gap in a crystal that is really a metal.", "r²SCAN+U can choose the wrong magnetic order, or give one to a crystal that really has none."], "caution": "The crystal's structure or ground state is in some doubt; see the notes after the results.", "values": {"is_altermagnet": false, "largest_spin_moment_within_a_sphere_μB": 1.1}, "structure": {"cell": {"a": 9.785, "c": 5.069}, "sites": [["Ba", "3d", 0.0044, 0.4311, 0], ["Ba", "3d", 0.3286, 0.2318, 0.5406], ["Mo", "1a", 0, 0, 0.0935], ["Mo", "1b", "1/3", "2/3", 0.5609], ["Mo", "1c", "2/3", "1/3", 0.2672], ["O", "1a", 0, 0, 0.7437], ["O", "1b", "1/3", "2/3", 0.2118], ["O", "3d", 0.0596, 0.1917, 0.213], ["O", "3d", 0.2009, 0.7246, 0.685], ["O", "3d", 0.4618, 0.2742, 0.0511], ["O", "3d", 0.523, 0.1281, 0.4827]], "relaxed_in": "r²SCAN+U (U = 2.7 eV on Mo)", "starting_structure": "a calculated one from the Alexandria database"}, "ground_state": {"method": "r²SCAN+U", "program": "dft", "energy_above_hull_meV_per_atom": 94, "magnetic_order": "antiferromagnetic", "kind_of_order_is_decided_in_this_method": false}, "notes_on_the_results": {"notes": ["In the calculated order, spins are opposed in all of the Mo3–Mo3 pairs at 5.07 Å. An element's sites are numbered as they come in the structure. The real crystal's pattern can be another.", "It isn't an altermagnet, since a translation takes one spin's atoms to the other's, which makes the two spins' bands the same at every k-point. None of the orders that were searched is one.", "The remaining notes are on the crystal's structure and ground state.", "Started from a learned potential's guess instead, DFT relaxes the crystal into another form, with space group P1 and 18.38 Å³ per atom, which is 5 meV per atom lower."]}}